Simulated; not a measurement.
{"formula": "Zn3P2", "space_group": "Ia-3", "property": "spin–orbit splittings at the band edges", "method": {"name": "r²SCAN with spin–orbit coupling", "program": "dft", "known_error": "In our tests on 11 semiconductors with no atom heavier than tellurium, r²SCAN's split-off energies were typically 5% under the measured ones (in Carrier and Wei, arXiv:cond-mat/0403409), while its gaps are usually too narrow, and its spin splittings have had only one test against measurement (Sakano et al., arXiv:1205.3005)."}, "notes": ["The bands, and so the gap, were made self-consistent with spin–orbit coupling, with no atom moved.", "The crystal has an inversion, which with time reversal keeps every level twofold, so no band's spins are split.", "The remaining notes are on the crystal's structure and ground state.", "A real form can lie above another if it is made at high pressure or temperature. DFT can also misrank two forms, as r²SCAN puts rutile above anatase, and hcp Co above bcc."], "values": {"r²SCAN_gap_without_the_coupling_eV": 0.62, "r²SCAN_gap_with_the_coupling_eV": 0.61, "valence_top_at": "Γ", "conduction_bottom_at": "Γ", "valence_split_off_energy_eV": 0.033, "valence_spin_splitting_meV": 0, "valence_spin_splitting_coefficient_α_eV_Å": 0, "conduction_split_off_energy_eV": 0.006, "conduction_spin_splitting_meV": 0, "conduction_spin_splitting_coefficient_α_eV_Å": 0}, "measured": ["Measured on Zn3P2 (tetragonal, P42/nmc): band gap 1.5 eV (direct).", "Measured on Zn3P2 (P42/nmc): band gap 1.5 eV."], "structure": {"cell": {"a": 11.344}, "sites": [["Zn", "48e", 0.1089, 0.1442, 0.6186], ["P", "8a", 0, 0, 0], ["P", "24d", 0.2591, 0, 0.25]], "relaxed_in": "r²SCAN", "starting_structure": "a calculated one from the Alexandria database"}, "ground_state": {"method": "r²SCAN", "program": "dft", "energy_above_hull_meV_per_atom": 26, "magnetic_order": "none"}, "notes_on_the_results": {"notes": ["Without the coupling, the valence edge at Γ is a threefold level. With it, the edge there is fourfold, counting spins, and a twofold level lies 33 meV lower, which is the split-off energy.", "Without the coupling, the conduction edge at Γ is a threefold level. With it, the edge there is twofold, counting spins, and a fourfold level lies 5.7 meV higher, which is the split-off energy.", "The remaining notes are on the crystal's structure and ground state.", "The crystal lies 26 meV per atom above another structure of this formula, a measured one (COD 1539991) in space group P4_2/nmc.", "At its size, the gap in r²SCAN is typically 20 to 40% too narrow, by our tests, and can be under half the real one."]}, "run_times": {"this_property": ["r²SCAN+SOC single point with band energies (40 atoms, 3×3×3 k-mesh, with a search for the band edges over many further k-points): 23 s on 16 vCPUs (AMD EPYC)."]}}